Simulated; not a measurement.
{"material": "amorphous Ge₂₉Si₂₄Sb₁₆Te₃₁", "nominal_atomic_percent": {"Ge": 29.0, "Sb": 16.0, "Si": 24.0, "Te": 31.0}, "how_its_cells_were_made": "A learned potential (a NEP) cooled 6 melts of about 100 atoms (starting temperature 1200 K) at 0.7 K/ps, under 0.3 GPa, and another, PET-MAD, annealed them. VASP, in r²SCAN+rVV10 without spin, then relaxed each glass's atoms and volume at 0 K. The melts were cooled under a load, which was chosen to bring six trial glasses near their measured densities. So fast a quench leaves more disorder than a real glass has, and the composition may really crystallise or unmix.", "cell": "Number 1 of 6. One cell's values scatter about the glass's.", "atoms_in_the_cell": {"Ge": 29, "Sb": 16, "Si": 24, "Te": 31}, "structure": {"method": "A learned potential's quench, last relaxed in r²SCAN+rVV10 by our DFT code.", "cubic_cell_side_angstrom": 14.265, "positions_angstrom": {"Ge": [[0.68, 5.16, 4.58], [1.91, 3.21, 5.46], [3.56, 8.98, 11.04], [2.82, 12.71, 10.11], [5.58, 7.11, 7.85], [9.65, 3.06, 3.12], [2.41, 10.38, 0.27], [4.0, 5.34, 10.54], [4.07, 4.36, 5.77], [6.6, 11.01, 12.24], [8.07, 9.77, 13.88], [4.57, 7.1, 12.15], [1.57, 9.78, 8.11], [7.73, 7.21, 14.24], [6.09, 0.96, 11.19], [1.43, 2.78, 7.87], [5.22, 9.11, 9.2], [6.18, 5.25, 0.76], [3.9, 11.59, 4.41], [12.08, 1.55, 10.58], [13.5, 2.54, 0.43], [11.09, 13.81, 2.18], [2.51, 8.1, 3.32], [7.74, 3.97, 4.49], [6.79, 2.86, 0.34], [5.71, 13.34, 2.07], [9.17, 3.64, 0.72], [13.69, 12.87, 7.62], [6.16, 7.75, 4.12]], "Sb": [[8.99, 5.53, 6.26], [11.64, 9.16, 9.28], [1.93, 1.12, 3.68], [11.5, 2.49, 4.98], [7.52, 10.28, 9.85], [13.1, 1.23, 2.88], [3.48, 0.15, 6.87], [11.11, 11.12, 2.27], [3.75, 1.93, 9.11], [8.21, 10.92, 2.07], [5.54, 5.22, 3.46], [13.64, 8.27, 11.17], [4.01, 10.28, 7.16], [6.42, 5.01, 9.27], [2.08, 0.69, 11.36], [3.81, 11.32, 12.25]], "Si": [[5.63, 0.45, 5.45], [12.62, 7.89, 7.26], [14.04, 10.41, 4.83], [0.77, 11.67, 9.32], [11.38, 14.07, 14.08], [11.73, 10.68, 4.78], [0.97, 4.97, 2.21], [2.35, 6.13, 8.97], [4.51, 9.41, 3.39], [0.44, 4.82, 8.71], [2.38, 6.65, 1.35], [5.34, 3.41, 7.52], [10.13, 12.81, 12.49], [3.44, 6.39, 6.9], [12.66, 4.83, 5.23], [12.82, 5.56, 7.46], [11.45, 5.0, 9.3], [7.29, 7.5, 6.21], [1.77, 7.18, 5.41], [1.65, 8.19, 9.86], [4.03, 5.85, 14.14], [4.42, 12.54, 8.32], [0.33, 8.77, 6.38], [11.02, 8.58, 5.67]], "Te": [[10.79, 13.41, 10.15], [4.92, 9.36, 0.89], [13.51, 1.23, 8.0], [4.22, 0.51, 13.15], [2.81, 4.17, 12.58], [0.37, 9.5, 2.57], [5.03, 1.54, 3.27], [14.12, 11.09, 11.59], [10.43, 10.3, 12.72], [1.1, 7.88, 13.86], [8.8, 9.5, 6.57], [11.23, 12.34, 6.65], [3.06, 12.68, 1.99], [9.96, 6.96, 9.8], [7.28, 3.19, 12.03], [7.63, 13.38, 12.96], [12.92, 5.16, 1.35], [8.33, 8.18, 2.74], [8.82, 0.56, 3.03], [6.51, 12.45, 4.68], [0.87, 12.58, 5.47], [10.14, 2.88, 9.26], [13.43, 4.8, 10.94], [6.9, 12.85, 8.66], [10.89, 2.26, 13.43], [7.09, 7.35, 11.6], [10.89, 6.43, 4.11], [10.0, 5.94, 13.97], [13.86, 13.82, 14.05], [2.13, 2.81, 1.41], [7.32, 2.07, 6.51]]}}, "density": {"method": "The volume that VASP's r²SCAN+rVV10 gave after the learned potential's quench.", "known_error": "It was about 4% under the measured density in 32 chalcogenide glasses and films.", "g_per_cm3": 4.97}, "thermal_conductivity": {"method": "Calculated by the harmonic theory of Allen and Feldman, in r²SCAN+rVV10 without spin, by our plane-wave PAW DFT code. That relaxed the cell's atoms again at its volume, to 0.003 eV/Å, and found its force constants by perturbation theory, at 300 eV and Γ. They were interpolated to 4×4×4 wavevectors. The long-ranged forces of the Born charges are left out in this cell, where the filled and empty levels at that k-point, which may be a defect's, lie within 0.5 eV, and the levels there are smeared by 0.05 eV. A mode's diffusivity sums its couplings to the others by the heat flux, and we gave that sum's delta function a Gaussian's standard deviation of 0.43 meV, which is four spacings of the lower half of the modes. The modes have Bose–Einstein statistics, and the structure is frozen at every temperature. Anharmonicity, the long free paths of sound waves, any electrons' heat and a film's interfaces are left out.", "known_error": "It usually reads low, and it failed its check on changes. For about 35 chalcogenide glasses and films at room temperature, it gave a median of about 0.75 of the measured value, and 0.6 to 1.15 for eight in ten. Most bulk selenides read about 0.7, as did Ge₂Sb₂Te₅, the best-measured film, while one laboratory's films and two Te-rich glasses mostly read high. It followed the changes among bulk Ge–Ga–Se glasses, but among like tellurides it did worse than assuming none. Other temperatures are unchecked, and many such glasses soften or crystallise below 600 K.", "at_300_k_w_per_m_k": 0.156, "along_x_y_and_z_at_300_k_w_per_m_k": [0.142, 0.161, 0.165], "by_temperature_w_per_m_k": {"100 K": 0.142, "150 K": 0.15, "200 K": 0.153, "250 K": 0.155, "300 K": 0.156, "400 K": 0.157, "500 K": 0.157, "600 K": 0.158}}, "run_times": ["r²SCAN+rVV10 relaxation, perturbation theory and Allen–Feldman sums in our DFT code (100 atoms): 835 s on 16 vCPUs (AMD EPYC)."]}